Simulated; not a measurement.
{"formula": "BaHCl3", "space_group": "P2_1/c", "property": "refractive index and optical absorption", "method": {"name": "r²SCAN+rVV10 by independent particles, moved to HSE06's gap, without excitons, local fields, phonons or spin–orbit coupling", "program": "dft", "known_error": "In our tests on 54 crystals with direct gaps over 1.2 eV, it missed the refractive index measured below the gap by 3% on average, while Abbe numbers were about a quarter too high, and absorption near the edge was often only half the measured."}, "notes": ["The onsets rest on HSE06's gap, which is too narrow in such halides, and leave out excitons, which lower a real edge and so take back part of that error. In our tests on five, that gap lay from 1.5 eV under the measured edge of absorption to 0.3 above it.", "The remaining notes are on the crystal's structure and ground state.", "The gap of a halide in r²SCAN+rVV10 is typically 25 to 35% too narrow, by our tests."], "structure": {"cell": {"a": 6.714, "b": 8.369, "c": 10.975, "beta": 124.55}, "sites": [["Ba", "4e", 0.164, 0.1223, 0.2387], ["H", "4e", 0.2747, 0.5606, 0.109], ["Cl", "4e", 0.1088, 0.1709, 0.9445], ["Cl", "4e", 0.2936, 0.6587, 0.9652], ["Cl", "4e", 0.334, 0.0005, 0.7428]], "relaxed_in": "r²SCAN+rVV10", "starting_structure": "a calculated one from the Alexandria database"}, "values": {"refractive_index_at_long_wavelengths": 1.72, "electronic_permittivity": 2.97, "refractive_index_at_589_nm": 1.75, "refractive_index_at_589_nm_by_polarisation": {"nearly perpendicular to the bc plane": 1.68, "along b": 1.72, "at 8° from c": 1.83}, "birefringence_at_long_wavelengths": 0.134, "birefringence_at_589_nm": 0.143, "abbe_number": 46, "onset_of_direct_absorption_at_1_per_μm_eV": 7.05, "onset_above_band_gap_eV": 0.21, "onset_of_direct_absorption_at_10_per_μm_eV": 7.38, "direct_absorption_at_589_nm_per_μm": 0, "efficiency_of_an_ideal_solar_cell_0.5_μm_thick_by_direct_absorption_percent": 0.0}, "ground_state": {"method": "r²SCAN+rVV10", "program": "dft", "energy_above_hull_meV_per_atom": 41, "magnetic_order": "none"}, "notes_on_the_results": {"notes": ["Every transition is moved up by 0.78 eV, which makes the least direct gap 6.84 eV, as in HSE06. That is also its band gap.", "The transition across r²SCAN+rVV10's least direct gap, at Γ, is forbidden or nearly so: its Kane energy 2|p|²/m is under 0.01 eV. The first transition at that point whose mean Kane energy is 1 eV or more lies 0.09 eV higher.", "Some polarisation reaches 1 per μm at 6.95 eV, and at 7.14 eV all of them do, a spread of 0.20 eV. The first polarisation lies at 3° from a and the last along b, 90° apart.", "Up to 14 eV, the mean ε₂, smoothed by 0.1 eV, has peaks of 6.9 at 8.7 eV and 2.8 at 12.5 eV."]}, "run_times": {"this_property": ["HSE06 single point with band energies (20 atoms, 12 k-points, bands at 6 k-points): 16 s on 16 vCPUs (AMD EPYC).", "r²SCAN+rVV10 single point with independent-particle optics (20 atoms, 36 k-points, 184 bands, k·p interpolation between the k-points): 13 s on 16 vCPUs (AMD EPYC).", "r²SCAN+rVV10 single point with independent-particle optics (20 atoms, 36 k-points, 1 k-point for the optics, 78 empty bands): 19 s on 16 vCPUs (Intel Xeon).", "Together these used 13 vCPU-minutes."]}}